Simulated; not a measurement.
{"formula": "Y3Al4", "space_group": "Immm", "property": "orbital make-up of the electronic states", "method": {"name": "r²SCAN, with Löwdin's projections of the states", "program": "our DFT code", "known_error": "In our tests on 61 crystals, our DFT code and VASP agreed within 0.05 eV on a centre and 1 point on a share nine times in ten, but another choice of orbitals often changes a share by 10 to 60% of itself, and typically moves a centre by 0.1 eV, or by 0.3 for an early metal's d and 0.7 for a metal's p."}, "notes": ["Our DFT code projects the states on free atoms' orbitals, made orthogonal by Löwdin's method, and our own script averages over energy, so counts and shares are approximate.", "A shell's centre is the mean energy of the middle 80% of its filled states, over all its element's atoms, and its marks are the means around their 10% and 90% points. Its count includes its share of the bonds, so a formally empty shell has one too.", "Energies are from the Fermi level, and states are counted down to −17 eV. A shell may have gaps between its marks, so its centre is a mean and needn't be a level. Weight in a distant band can pull a mark far out, and the centre too.", "Densities of states are of both spins, and are converged to about 5%, except beside narrow peaks and in dips. Those at the Fermi level are averaged over about 0.1 eV, so beside a steep edge they take in its tail.", "The rest of the states lies in shells that aren't named, such as most elements' outer s, or in no orbital, as between the atoms. Most metals' empty p shells aren't projected on, so their neighbours' counts and shares take in part of that weight.", "The d shell of Y is wide enough to take in part of the neighbours' states, so its weight in the filled states and at the Fermi level can be too high.", "The remaining notes are on the crystal's structure and ground state.", "r²SCAN can give a metal moments that are too large, or that the real one lacks, and can choose the wrong order."], "caution": "The crystal's structure or ground state is in some doubt; see the notes after the results.", "structure": {"cell": {"a": 3.698, "b": 4.456, "c": 19.596}, "sites": [["Y", "2a", 0, 0, 0], ["Y", "4j", 0.5, 0, 0.3061], ["Al", "4i", 0, 0, 0.4339], ["Al", "4j", 0.5, 0, 0.1388]], "relaxed_in": "r²SCAN", "starting_structure": "a calculated one from the Alexandria database"}, "values": {"filled_shells": {"Y 4d": {"electrons_per_atom": 2.2, "centre_eV": -1.63, "lower_mark_eV": -5.0, "upper_mark_eV": -0.2}, "Al 3p": {"electrons_per_atom": 2.3, "centre_eV": -2.39, "lower_mark_eV": -5.7, "upper_mark_eV": -0.7}}, "states_at_the_fermi_level_per_eV_per_atom": 0.48, "mean_states_per_eV_per_atom_in_ranges_from_the_fermi_level": {"−1.5 to 0 eV": 0.66, "−0.3 to 0 eV": 0.57, "0 to 0.3 eV": 0.45, "0 to 1.5 eV": 0.51}, "shares_at_the_fermi_level_percent": {"Y 4d": 66, "Al 3p": 28, "the rest": 7}, "states_at_the_fermi_level_per_eV_per_atom_of_its_element": {"Y 4d": 0.74, "Al 3p": 0.23}}, "ground_state": {"method": "r²SCAN", "program": "our DFT code", "energy_above_hull_meV_per_atom": 26, "magnetic_order": "ferromagnetic", "kind_of_order_is_decided_in_this_method": false}, "notes_on_the_results": {"notes": ["Within 1.5 eV of the Fermi level the density of states, per eV and atom and averaged over about 0.1 eV, is highest (0.95) at −1.45 eV. It stays above half of that from −2.33 to +0.03 eV, which reaches beyond those 1.5 eV. Within 1.5 eV of the Fermi level it is lowest (0.38) at the upper end of that range.", "The remaining notes are on the crystal's structure and ground state.", "The magnetic order is undecided, since the lowest states are too close to rank with confidence."]}, "run_times": {"this_property": ["Our DFT code, r²SCAN single point with density of states (7 atoms, 10×10×10 k-mesh, 18×18×18 k-mesh for the density of states, spin-polarised): 60 s on 16 vCPUs (AMD EPYC)."]}}